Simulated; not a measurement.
{"formula": "LaRu3Ga2", "space_group": "P6/mmm", "property": "magnetocrystalline anisotropy and orbital moments", "method": {"name": "r²SCAN with spin–orbit coupling, in the projected form, by second variation, summed by tetrahedra, without the spins' canting", "program": "dft", "known_error": "On 20 ferromagnetic metals in our tests, given their measured structures and orders, it had the measured easy direction for 16 and the anisotropy constant within a factor of two for 10, but another order can reverse its sign. r²SCAN has no unique form for spins that can tilt. On 60 random magnets with small cells, in the DFT code but with smearing, older PAW data and coarser k-meshes, the spin–orbit part in its multicollinear form, which we trust less, differed from the projected form's by a median of 21%, and had the other sign for 6."}, "notes": ["The anisotropy field is 2K/M, the magnetic hardness is √(K/μ₀M²), and the bound on the energy product is for a coercivity as large as that field.", "The anisotropy is for 0 K, and includes the dipolar energy. We haven't tested the orbital moments against measurements.", "The remaining notes are on the crystal's structure and ground state.", "r²SCAN can give a metal moments that are too large, or that the real one lacks, and can choose the wrong order."], "caution": "The crystal's structure or ground state is in some doubt; see the notes after the results.", "values": {"anisotropy_constant_MJ_per_m3": 1.43, "anisotropy_energy_meV_per_magnetic_atom": 0.32, "easy_axis": "c", "direction_is_clear_of_the_k_point_error": true, "anisotropy_field_T": 14, "magnetic_hardness_parameter": 5.05, "bound_on_the_energy_product_kJ_per_m3": 14, "spin_magnetisation_T": 0.27, "orbital_moments_μB": {"spins along c": {"La": -0.01, "Ru": 0.073, "Ga": -0.002}, "spins along a": {"La": -0.018, "Ru": 0.073, "Ga": -0.003}}}, "structure": {"cell": {"a": 5.509, "c": 4.028}, "sites": [["La", "1a", 0, 0, 0], ["Ru", "3g", 0.5, 0, 0.5], ["Ga", "2c", "1/3", "2/3", 0]], "relaxed_in": "r²SCAN", "starting_structure": "a calculated one from the Alexandria database"}, "ground_state": {"method": "r²SCAN", "program": "dft", "energy_above_hull_meV_per_atom": 59, "magnetic_order": "ferromagnetic"}, "notes_on_the_results": {"notes": ["Spin–orbit coupling is added to the collinear state by second variation. In r²SCAN the spin moments within atomic spheres are La −0.11, Ru 0.89, Ga −0.03 μB.", "The easy axis is c. Spins at right angles to it, along a, cost 0.316 meV per magnetic atom more, so K = 1.43 MJ/m³, to within about 0.14 from the k-points and how they are summed.", "In meV per magnetic atom, the energy along a less that along c is made of +0.333 from spin–orbit coupling in second variation with smearing, −0.013 from removing the smearing and −0.004 from the dipolar fields between the atoms (without a sample's shape). Half the change in each element's spin–orbit energy is La +0.007, Ru +0.327, Ga −0.027. That splits what two elements cause together equally between them, and would add up to the first part if second order were exact.", "Orbital moments are means over a site's atoms, projected on orthogonalised (Löwdin) atomic orbitals, in second variation, and positive where parallel to the atom's spin.", "The dipolar part is summed over the spin density of the run without spin–orbit coupling. It leaves out each atom's field on itself, taking an atom to be all the points that lie nearest to it.", "In its projected form, r²SCAN sees the spin density only along the direction that is being tested, so a tilt of the spins away from that direction has no exchange field. Symmetry lets the spins cant when they lie along some of these directions. The projected form leaves out the energy of that canting, which can exceed the whole anisotropy, and reverse its sign.", "The finest k-mesh has 11,907 points. The directions' energies are summed on it by tetrahedra, which have no smearing but converge more slowly with the k-mesh. The density, the spin and orbital moments and the elements' shares have a Gaussian smearing of 0.1 eV. The PAW data and the cutoff, of 495 eV, are the defaults of the DFT code.", "The remaining notes are on the crystal's structure and ground state.", "The ground state leaves out spin–orbit coupling, which is strong on Ru, and can change or remove the moments, and with them the order and any gap."]}, "run_times": {"this_property": ["r²SCAN single point (6 atoms, 441 k-points, spin-polarised): 10 s on 4 vCPUs (Intel Xeon).", "NumPy and SciPy, dipolar sum over the spin density: 3 s on 4 vCPUs (Intel Xeon).", "r²SCAN single point with force-theorem magnetic anisotropy, continued from the converged state, 2 runs (6 atoms, 441 k-points, spin-polarised): 88 s (3,528-point k-mesh for the non-self-consistent bands) and 2.2 min (11,907-point k-mesh for the non-self-consistent bands) on 4 vCPUs (Intel Xeon).", "Together these used 16 vCPU-minutes."]}}